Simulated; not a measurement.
{"title": "Cl₂ breaking the Si–O back bond of (*O)₂SiF₂, on amorphous SiO₂ with 4.1 OH per nm², at site 2", "sort": "cleavage of a back bond", "process": "chemical etching, by neutral molecules or atoms in a vacuum, with no ions, light or solvent", "equation": "(*O)₂SiF₂ + Cl₂(g) → (*O)SiClF₂ + *OCl", "notation": "A star marks an atom that is bound to the rest of the solid, a dot a dangling bond, and (g) one molecule or atom in the gas.", "surface": "amorphous SiO₂ with 4.1 OH per nm². On the reacting Si atom, F and F took the place of OH and OH. The values are those of this slab's site 2 alone, and a glass's other sites can differ widely, even with the same formula.", "molecules": ["Cl₂, chlorine"], "series": [{"series": "A molecule breaks one of a surface atom's bonds (the proton's relay: none; the surface: amorphous SiO₂ with 4.1 OH per nm²; the site: 2; the bond: to *O (a back bond); the atom's end groups: F₂; the atom's bonds to the solid: 2)", "what_changes": "the etchant", "here": "Cl₂"}, {"series": "A molecule breaks one of a surface atom's bonds (the etchant: Cl₂; the proton's relay: none; the atom's end groups: F₂; the atom's bonds to the solid: 2; the kind of bond: one to the solid)", "what_changes": "the surface and its site", "here": "amorphous SiO₂ with 4.1 OH per nm²; site 2; (*O)₂SiF₂; bond to *O (a back bond)"}, {"series": "A molecule breaks one of a surface atom's bonds (the etchant: Cl₂; the proton's relay: none; the surface: amorphous SiO₂ with 4.1 OH per nm²; the site: 2; the atom's end groups at first: F₂; the kind of bond: one to the solid; the earlier steps' gas: HF)", "what_changes": "the number of earlier steps on that atom", "here": "0, (*O)₂SiF₂, bond to *O (a back bond)"}], "method": {"slab": "The slab was cut from a glass that the learned potential PET-MAD-S 1.6 quenched from the melt, and that r²SCAN+rVV10 relaxed to zero stress. Its lower part is held, and the cut bonds there are capped with H or OH. That potential chose which silanols to condense, and annealed the top, and r²SCAN+rVV10 then chose among several forms. For this record DFT relaxed all but the 34 held atoms of the slab's 99 (Si₂₉H₁₀O₅₈F₂), in a periodic cell of 12.05 by 12.04 Å at 91° (1.45 nm²) that is 25 Å high. The cell's sides and the held atoms' places were set beforehand, with our DFT code, another plane-wave PAW code.", "dft": "Plane-wave PAW DFT in VASP 6.6.1, with a cutoff of 500 eV, the Γ point alone, Gaussian smearing of 0.01 eV and a dipole correction. Each gas is one molecule in a box, at the same cutoff. The PAW datasets are VASP's Cl_h, F_GW_new, H_GW, O_GW_new and Si, whose projectors are applied in real space on slabs. Structures were converged on r²SCAN+rVV10's own forces, to 0.03 eV/Å unless a doubt says otherwise, by our optimiser, in which a learned potential only chooses the next point. Each energy is then a single point from a fresh start, with its total moment held at a whole number. Where a closed shell on a slab had orbitals that polarise easily, or a narrow gap, a start with opposed moments was tried too, and a triplet if that won, if the gap was narrow or, in r²SCAN+rVV10, if one atom had filled and empty levels close together. A molecule with a small gap was tried at other total moments. Other methods began from r²SCAN+rVV10's moments, and on a slab kept an open shell's total. The lowest state is given, and that search can miss a lower one. The values in HSE06-D3(BJ), rev-vdW-DF2 and RPBE are such single points on r²SCAN+rVV10's structures, and not those methods' own minima or saddles. RPBE has no dispersion term, so can put a state that dispersion binds, as it does a large adsorbed molecule, far too high. Short launches in RPBE start each run, seed its spins, and print the charges of r²SCAN+rVV10's orbitals, which they then hold still. Their energies and forces, of which VASP can warn, aren't used. HSE06's exact exchange is on VASP's coarser grid (PRECFOCK = Fast), which by an estimate puts about 1% of such cases off by 0.02 to 0.05 eV, or over 10% of a small value.", "search": "Paths were searched with the potential PET-MAD (PET-MAD-S 1.6, learned from r²SCAN without spin), with D3(BJ) added. From 2 choices of reacting atoms it relaxed 230 poses with the bonds half made, tried to climb from 30 of them to saddles, and drove the bonds from 16 other starts, and found 24 paths, repeats included. 7 of the lowest paths were then tried in DFT. The record gives one that runs downhill from the gas if there is one, and otherwise the lowest, preferring those without side reactions. Each saddle has a negative curvature in DFT, and was followed down on both sides. A lower path, or another reaction altogether, may exist. Any barrier between the gas and the path's start wasn't searched for in DFT. Beside those counts, a second search from 40 new starts, with another learned potential, offered DFT no further path. Paths that begin after some other reaction were refused. The lowest product was also sought by a second search, from new starts.", "clusters": "A value “on a cluster” is the slab's in HSE06-D3(BJ), plus the named method's less HSE06-D3(BJ)'s on H4Cl2F2O2Si2, which is cut from each structure around the reacting atoms, with H on its 4 cut bonds. A gas is its own cluster. Those runs are PySCF's, all-electron and scalar-relativistic (X2C), with density fitting and no counterpoise correction. The functionals are in x2c-TZVPPall with added diffuse functions, and the VV10 and rVV10 terms are evaluated on densities that were converged without them. CCSD(T) is on restricted Hartree–Fock orbitals in x2c-TZVPPall, with a frozen core, and without the empty natural orbitals that MP2 and HSE06 hardly fill. MP2 adds those orbitals and the step to x2c-QZVPPall with diffuse functions, without extrapolating. Whatever the cluster leaves out, such as most of a molecule's binding by dispersion, stays the hybrid's. As a test of the cut, the change from r²SCAN+rVV10 to HSE06-D3(BJ) in the reaction energy differs by 0.03 eV between cluster and slab, or 2% of that value. In six steps of deposition, ωB97M-V's values on a cluster lay a mean 0.07 eV (6%) from its values on the whole slab in our DFT code, mostly binding more, and 0.19 eV (25%) for one adsorption.", "zero_point_terms": "They are harmonic, from the vibrations of 8 atoms at and around the reacting bonds, with all the others held. DFT's are from central differences of 0.03 Å, which soften the turning of an X–H, so that a free H₂'s or HF's reads up to about 200i cm⁻¹. "}, "known_errors": ["Where 17 saddles from the same search were set against experiments, mostly for small molecules on silicon and metals, r²SCAN+rVV10's energy from the gas was off by 0.38 eV on average (70% of their mean size), and too low in 16. Against seven measured activation energies of eliminations from silanes, halodisilanes and germanes in the gas, r²SCAN+rVV10 with zero-point terms was off by 0.18 eV on average (8%), and missed our mark on the changes between like reactions (0.28 eV off, or about 100% of their mean size). On those molecules ωB97M-V (7%) and CCSD(T) (5%) met our marks. The highest step of one atom's removal didn't predict the measured activation energies of eight whole etches of Si and SiO₂, and missed our mark. Three of those, all by halogens or their atoms, had a stage for which no path to a stable product was found, and the other five were off by 0.8 eV on average (about 80%). These checks, and any counts of repeated searches, are from calculations in our DFT code, another code. The quickest 26 of 28 steps that were searched afresh in both codes had the same sort of outcome, though in one a search found only a part of the path. Their r²SCAN+rVV10 barriers and other energies differed by a mean 0.018 eV (under 2%), and by at most 0.05 eV but for two reaction energies (0.13 and 0.28 eV), whose searches probably found different products. The other 2 weren't compared.", "In a random 44 steps with a whole barrier, a harder search from another seed moved that by a mean 0.04 eV (3%), and lowered no highest saddle by over 0.05 eV, but in two it found only a barrier 0.3 or 0.5 eV (5 or 48%) higher. Of eight with a partial or stray path, it lowered one by 1.05 eV (75% of those barriers' mean). Of 11 with no barrier, it gave a saddle in one. ", "Energies are electronic ones, extrapolated to no smearing, with no zero-point, thermal or entropy terms and no spin–orbit coupling. They hold for this slab and coverage, and the slab's size wasn't varied for this case."], "doubts": ["In this step both of the molecule's halves form new bonds. A step in which one atom is taken and the rest escapes as a radical wasn't searched, and may be easier.", "This is one patch of 1.5 nm² of one glass, whose sites differ from each other and from other patches'. It has strained small rings, and hollows about 5 Å deep.", "Some of these results are doubtful; see the notes after them."], "reacting_bonds": {"mechanism_searched": "The reacting Si atom gains Cl, and the O atom from which it parts gains Cl.", "site_and_mechanism": "directly", "bonds_to_form": ["Si72–Cl100", "O70–Cl101"], "bonds_to_break": ["Cl100–Cl101", "Si72–O70"]}, "outcome": "One saddle was found on the path.", "values": [{"quantity": "barrier", "definition": "The energy of the saddle less that of the adsorbed complex. The path itself starts 0.13 eV above the latter, and no barrier between those two was calculated.", "eV": null, "withheld_because": ["The single point of the saddle, whose energy is the one used, lies 0.51 eV below the run that made its structure, so the two are probably in different electronic states."]}, {"quantity": "saddle's energy from the gas", "definition": "The energy of the saddle less that of the reactants apart. It's negative where the saddle lies below the gas's level.", "eV": null, "withheld_because": ["The single point of the saddle, whose energy is the one used, lies 0.51 eV below the run that made its structure, so the two are probably in different electronic states."]}, {"quantity": "reverse barrier", "definition": "The energy of the saddle less that of the path's end.", "eV": null, "withheld_because": ["The single point of the saddle, whose energy is the one used, lies 0.51 eV below the run that made its structure, so the two are probably in different electronic states."]}, {"quantity": "largest rise", "definition": "Each method's own largest rise from one state to a later one, between the reactants and the products, among the states that it calculated. In r²SCAN+rVV10 it's from the adsorbed complex to the saddle.", "eV": null, "withheld_because": ["The single point of the saddle, whose energy is the one used, lies 0.51 eV below the run that made its structure, so the two are probably in different electronic states."]}, {"quantity": "adsorption energy", "definition": "The energy of the adsorbed complex less that of the reactants apart. It's negative where the gas binds, before it reacts. Only places near the reacting sites were searched.", "eV": {"r²SCAN+rVV10": -0.4, "CCSD(T) on a cluster": -0.4, "HSE06-D3(BJ)": -0.41, "rev-vdW-DF2": -0.38, "RPBE": 0.17, "ωB97M-V on a cluster": -0.4}, "agreement": "The slab's 3 methods with dispersion agree on the sign, and span 0.03 eV, or 7% of r²SCAN+rVV10's value. RPBE, without dispersion, has the opposite sign to r²SCAN+rVV10.", "zero_point_term_to_add_eV": {"r²SCAN+rVV10": 0.02}}, {"quantity": "reaction energy", "definition": "The energy of the path's end less that of the reactants apart. It's negative where the step releases energy. The product is the minimum in which this path ends, and may not be the lowest.", "eV": {"r²SCAN+rVV10": 1.3, "CCSD(T) on a cluster": 1.44, "HSE06-D3(BJ)": 1.38, "rev-vdW-DF2": 1.32, "RPBE": 2.16, "ωB97M-V on a cluster": 1.37}, "agreement": "The slab's 3 methods with dispersion agree on the sign, and span 0.08 eV, or 6% of r²SCAN+rVV10's value. RPBE, without dispersion, has the same sign as r²SCAN+rVV10.", "zero_point_term_to_add_eV": {"r²SCAN+rVV10": 0.02}}, {"quantity": "reaction energy to the lowest product found", "definition": "The same equation's energy, to the lowest product of a separate search over sites and conformers, which a learned potential proposed and DFT relaxed. No path to that product was calculated. This case's series take this value. Its route or site: directly. In it O70 is bonded to Si79 and Cl101; Si72 is bonded to F98, F99, O60 and Cl100; Cl100 is bonded to Si72; Cl101 is bonded to O70.", "eV": {"r²SCAN+rVV10": 1.19, "HSE06-D3(BJ)": 1.19, "rev-vdW-DF2": 1.16, "RPBE": 1.69}, "agreement": "The slab's 3 methods with dispersion agree on the sign, and span 0.03 eV, or 3% of r²SCAN+rVV10's value. RPBE, without dispersion, has the same sign as r²SCAN+rVV10."}], "notes": ["The search met a form of the surface 0.03 eV below the one that it began from, and energies count from the lower. A state that doesn't share that form may be too high by about as much.", "No rate is given, since the barrier or the vibrations that were calculated don't support one.", "CCSD(T) on a cluster gave no energy for the saddle. A closed shell or a doublet on the cluster can't stand for the slab's spin.", "ωB97M-V on a cluster gave no energy for the saddle. A closed shell or a doublet on the cluster can't stand for the slab's spin."], "states": {"about": "All of these are r²SCAN+rVV10's, unless a key names another method. An atom's number is its place in the cell, and a bonded neighbour is any atom within about 1.3 times the sum of the covalent radii, which at a saddle can be a mere contact. Energies count from the surface before the step, with any arriving gas far away. An imaginary wavenumber is from DFT's curvature along a direction that the optimiser's model gave, so its size is roughly a lower limit. An atom's moment is that within its Voronoi cell. A slab's gap and edges are those of the whole thin slab at its k-points, surface states and underside included, so they aren't the material's own. Where a molecule has no bound empty level, its LUMO is a state of its box. The dipole is the whole cell's, and is positive where its positive end is on top. Bader's charges are from VASP's smooth valence density, in basins that critic2 found, and in tests lay up to 0.23 e from those of our DFT code (about 6% of Si's, and 10% of H's). ", "in_order": [{"state": "the surface before the step", "is": "a minimum", "lengths_Å": {"Si72–O70": 1.61}, "bonded_neighbours_Å": {"O70": "Si72 1.61, Si79 1.63", "Si72": "F99 1.58, F98 1.58, O60 1.59, O70 1.61"}, "bader_charges_e": {"O70": -1.61, "Si72": 3.27}, "gap_eV": {"r²SCAN+rVV10": 6.33, "HSE06-D3(BJ)": 7.43}, "band_edges_from_the_vacuum_eV": {"r²SCAN+rVV10": {"highest_filled": -8.29, "lowest_empty": -1.96}, "HSE06-D3(BJ)": {"highest_filled": -9.23, "lowest_empty": -1.8}}, "dipole_e_Å": -0.55, "angles_deg": {"Si72–O70–Si79": 125}}, {"state": "the arriving gas", "is": "a molecule of Cl₂", "lengths_Å": {"Cl100–Cl101": 1.99}, "bonded_neighbours_Å": {"Cl100": "Cl101 1.99", "Cl101": "Cl100 1.99"}, "bader_charges_e": {"Cl100": 0.0, "Cl101": 0.0}, "homo_lumo_gap_eV": {"r²SCAN+rVV10": 3.5, "HSE06-D3(BJ)": 4.8}}, {"state": "the adsorbed complex", "is": "a minimum off the path, the lowest that was found with the gas whole, which may lie at another site", "energy_eV": -0.4, "lengths_Å": {"Cl100–Cl101": 2.0, "Cl101–O92": 2.69, "Cl101–H97": 2.71}, "bonded_neighbours_Å": {"O92": "H93 0.96, Si71 1.63", "H97": "O96 0.96", "Cl100": "Cl101 2.00", "Cl101": "Cl100 2.00"}, "bader_charges_e": {"O92": -1.43, "H97": 0.68, "Cl100": -0.02, "Cl101": 0.0, "sum over the atoms from the gas": -0.02}, "gap_eV": {"r²SCAN+rVV10": 3.6, "HSE06-D3(BJ)": 4.91}, "dipole_e_Å": -0.64}, {"state": "the path's start", "is": "a minimum", "energy_eV": -0.27, "lengths_Å": {"Si72–Cl100": 4.48, "O70–Cl101": 4.63, "Cl100–Cl101": 1.99, "Si72–O70": 1.61}}, {"state": "the saddle", "is": "a saddle", "lengths_Å": {"Si72–Cl100": 2.49, "O70–Cl101": 2.09, "Cl100–Cl101": 2.74, "Si72–O70": 1.71}, "angles_deg": {"Cl101–Cl100–Si72": 74, "O70–Si72–Cl100": 79, "Cl100–Cl101–O70": 67, "Si72–O70–Cl101": 112}, "imaginary_wavenumber_per_cm": 311, "bonded_neighbours_Å": {"O70": "Si79 1.70, Si72 1.71", "Si72": "F99 1.58, F98 1.61, O60 1.60, O70 1.71, Cl100 2.49", "Cl100": "Si72 2.49", "Cl101": "none"}, "bader_charges_e": {"O70": -1.39, "Si72": 3.24, "Cl100": -0.3, "Cl101": 0.09, "sum over the atoms from the gas": -0.21}, "moments_muB": {"cell": 2.0, "Cl101": 1.07, "Cl100": 0.55, "O70": 0.31}, "gap_eV": {"r²SCAN+rVV10": 1.0, "HSE06-D3(BJ)": 2.09}, "dipole_e_Å": -0.43}, {"state": "the path's end", "is": "a minimum", "energy_eV": 1.3, "lengths_Å": {"Si72–Cl100": 2.02, "O70–Cl101": 1.68, "Cl100–Cl101": 3.34, "Si72–O70": 2.85}, "bonded_neighbours_Å": {"O70": "Si79 1.66, Cl101 1.68", "Si72": "F98 1.58, F99 1.58, O60 1.60, Cl100 2.02", "Cl100": "Si72 2.02", "Cl101": "O70 1.68"}, "bader_charges_e": {"O70": -1.07, "Si72": 3.2, "Cl100": -0.73, "Cl101": 0.23, "sum over the atoms from the gas": -0.5}, "gap_eV": {"r²SCAN+rVV10": 4.26, "HSE06-D3(BJ)": 5.76}, "dipole_e_Å": -0.38}]}, "structures": {"about": "Positions in Å of the reacting groups and the atoms that hold them, with the vacuum along +z. The minima and saddles are r²SCAN+rVV10's. The slab is periodic in its plane, so two bonded atoms may be printed a cell apart.", "the path's start": "O60 7.98 5.93 13.02; O70 9.72 6.71 14.92; Si72 8.62 5.64 14.45; Si79 11.34 6.46 14.92; F98 9.35 4.24 14.45; F99 7.47 5.55 15.52; Cl100 4.51 7.07 15.49; Cl101 5.69 7.86 16.88", "the saddle": "O60 7.99 5.94 13.04; O70 9.81 6.76 15.05; Si72 8.55 5.74 14.52; Si79 11.47 6.39 15.00; F98 9.51 4.46 14.35; F99 7.64 5.16 15.68; Cl100 7.27 7.75 15.25; Cl101 9.43 7.59 16.93", "the path's end": "O60 7.76 5.96 13.10; O70 9.71 7.16 14.93; Si72 7.27 5.72 14.60; Si79 11.26 6.56 14.89; F98 8.41 4.93 15.34; F99 5.95 4.86 14.64; Cl100 6.75 7.34 15.70; Cl101 9.58 8.83 14.74"}, "notes_on_the_results": {"doubts": ["Another proposed path, which might be lower, came to nothing in DFT. It reacted in another way first.", "The total spin changes between the path's start and the saddle. The crossing between the spin states wasn't calculated, and may lie higher or slow the step.", "The total spin changes between the saddle and the path's end. The crossing between the spin states wasn't calculated, and may lie higher or slow the step."]}, "run_times": ["search for the lowest product with the learned potential PET-MAD and D3(BJ), 2 runs (101 atoms): 667 to 866 s each on 16 vCPUs (AMD EPYC).", "search for the step's paths with the learned potential PET-MAD and D3(BJ) (101 atoms): 4,641 s on 16 vCPUs (AMD EPYC).", "starts for a second search with the learned potential PET-MAD and D3(BJ) (101 atoms): 458 s on 8 vCPUs (AMD EPYC).", "searches for saddles and their ends with a learned potential, and not DFT (101 atoms): 183 s on one shared H100.", "first guesses at the step's saddles with the learned potential PET-MAD and D3(BJ) (101 atoms): 646 s on 16 vCPUs (AMD EPYC).", "relaxations with a learned potential, and not DFT (101 atoms): 65 s on one shared H100.", "checks of the proposed structures with the learned potential PET-MAD and D3(BJ) (101 atoms): 21 s on 8 vCPUs (Intel Xeon).", "single points of a molecule or a capped cluster in HSE06-D3(BJ), ωB97M-V, r²SCAN+rVV10, in a triple-zeta basis, in PySCF, 4 runs (2 to 12 atoms): 11 to 98 s each on 8 vCPUs (Intel Xeon).", "CCSD(T) of a molecule or a capped cluster in a triple-zeta basis, with MP2 in a quadruple-zeta one, in PySCF, 2 runs (2 to 10 atoms): 8 to 98 s each on 8 vCPUs (Intel Xeon).", "CCSD(T) of a molecule or a capped cluster in a triple-zeta basis, with MP2 in a quadruple-zeta one, in PySCF, 2 runs (12 atoms): 300 to 306 s each on 16 vCPUs (AMD EPYC)."]}